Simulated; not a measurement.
{"material": "amorphous Zn₆₃Al₂₂W₁₀Mg₅ oxide", "family": "amorphous oxide semiconductors", "design": {"base": "Zn", "second": "W", "second_percent": 10, "third": "Al", "third_percent": 22, "fourth": "Mg", "fourth_percent": 5}, "nominal_atomic_percent": {"Al": 9.52, "Mg": 2.16, "O": 56.71, "W": 4.33, "Zn": 27.27}, "method": "One cell of this glass, which learned potentials quenched from the melt and DFT then relaxed. One cell's values scatter about the glass's. Springs kept the hot anions from pairing. So fast a quench leaves more disorder than a real glass has, and the composition may really crystallise or unmix. VASP then calculated the cells in r²SCAN+rVV10 at one k-point, without spin. A learned potential proposes how the ions follow a strain or a field, and directions in which it slides are pinned. That can leave one cell's modulus a fifth too high. The moduli are Voigt's averages, an upper bound. Neighbours are counted within 1.32 times the cation's usual distance to its three nearest anions, and their means are over the cations. The mean bond length averages each kind of bond's median. The formation energy is from the elements' crystals and molecules, with no correction. The electrons' responses are plain r²SCAN's. The spectrum is of independent electrons on a finer mesh, with the empty bands raised by HSE06's shift. Tauc's line is fitted where α is 30,000 to 200,000 per cm, and no gap is given where it ends well below the cells' lowest transitions. The index is at 633 nm, from ε∞ in a finite field, with that spectrum's dispersion.", "check_against_measurements": {"summary": "Against measurements on dense films and bulk glasses of oxides and oxynitrides, this method's mean error, and its root-mean-square error in a change, were: density 1% low and 5% (45 cases); Young's modulus 18% low and 21% (29 cases); index 1% high and 3% (34 cases); dielectric constant κ 3% low and 37% (76 cases); Tauc gap 13% low and 23% (31 cases, and 1 with no value). Over amorphous materials of all sorts, they were 1% high and 2% for 50 bond lengths, and 1% high and 13% for 53 coordination numbers. No formation energy or thermal conductivity was compared.", "properties": {"density": {"bar": "met", "least_change_taken_as_resolved": "12%"}, "Young's modulus": {"bar": "missed, with an error in a change of 21% (23% among films), against a bar of 11% and 64% for predicting no change", "least_change_taken_as_resolved": "26%"}, "refractive index": {"bar": "missed, with an error in a change of 4.1% among films, against a bar of 3.5% and 19% for predicting no change", "least_change_taken_as_resolved": "7%"}, "dielectric constant κ": {"bar": "missed, with an error in a change of 37% (45% among films), against a bar of 15% and 90% for predicting no change", "least_change_taken_as_resolved": "57%"}, "mean bond length": {"bar": "missed, with an error in a change of 2.7% among films, against a bar of 2% and 22% for predicting no change", "least_change_taken_as_resolved": "4%"}, "mean coordination number": {"bar": "missed, with an error in a change of 13% (15% among films), against a bar of 10% and 69% for predicting no change", "least_change_taken_as_resolved": "17%"}}}, "atoms_in_the_cell": {"Al": 10, "Mg": 3, "O": 57, "W": 4, "Zn": 27}, "density_g_per_cm3": 5.27, "youngs_modulus_gpa": 108.324, "mean_coordination": 4.477, "mean_bond_length_angstrom": 1.941, "formation_energy_ev_per_atom": -2.165, "bulk_modulus_gpa": 99.002, "shear_modulus_gpa": 41.105, "failures": [], "structure_from_the_learned_potential": {"cubic_cell_side_angstrom": 10.62, "positions_angstrom": {"Al": [[3.506, 10.562, 2.673], [4.375, 1.061, 5.464], [10.063, 6.766, 2.298], [3.564, 7.172, 9.386], [7.392, 1.515, 5.611], [1.945, 1.662, 7.455], [5.808, 0.974, 8.08], [1.875, 5.07, 8.209], [5.454, 3.819, 4.486], [4.583, 4.805, 1.866]], "Mg": [[0.315, 9.914, 6.713], [7.754, 4.68, 6.512], [7.542, 8.562, 1.802]], "O": [[7.702, 8.244, 3.942], [10.188, 8.863, 8.354], [5.111, 4.105, 0.324], [10.54, 0.03, 4.535], [6.697, 5.002, 4.816], [5.761, 2.244, 5.301], [7.822, 8.562, 10.455], [1.953, 6.968, 8.512], [1.1, 5.439, 6.636], [4.96, 0.091, 6.793], [7.186, 8.256, 7.654], [2.217, 3.023, 0.202], [7.719, 0.054, 4.723], [0.055, 7.707, 0.777], [2.828, 4.422, 2.239], [6.201, 5.287, 7.577], [4.092, 0.74, 1.157], [9.644, 5.403, 3.753], [2.7, 9.005, 2.519], [9.222, 6.579, 8.847], [8.86, 10.042, 2.325], [1.956, 9.031, 5.988], [5.09, 3.417, 2.839], [8.331, 6.739, 1.906], [2.737, 1.495, 5.887], [0.26, 5.224, 1.683], [7.429, 1.512, 0.815], [3.158, 8.656, 10.479], [9.441, 8.861, 5.987], [5.751, 9.27, 2.011], [5.048, 7.943, 5.308], [9.848, 2.25, 9.922], [1.766, 3.333, 7.82], [4.012, 4.495, 5.309], [7.446, 1.255, 7.364], [2.485, 0.891, 8.938], [7.906, 3.831, 2.534], [0.72, 4.941, 9.684], [0.254, 1.141, 7.218], [3.613, 5.081, 8.686], [4.963, 2.521, 8.249], [0.575, 3.385, 4.714], [2.73, 6.148, 0.334], [8.503, 2.799, 5.024], [9.1, 3.706, 7.557], [5.63, 10.542, 9.501], [10.389, 8.108, 3.485], [2.291, 6.621, 4.492], [2.336, 1.21, 2.995], [5.253, 7.023, 10.244], [4.546, 0.006, 4.087], [8.727, 6.379, 6.246], [0.243, 10.536, 0.393], [10.136, 2.417, 2.461], [7.726, 4.727, 10.27], [4.43, 7.982, 8.028], [4.934, 6.369, 2.519]], "W": [[9.152, 9.579, 4.041], [8.859, 7.721, 7.388], [1.694, 4.774, 0.732], [9.331, 3.591, 3.547]], "Zn": [[3.418, 2.451, 2.061], [1.501, 9.085, 0.953], [5.943, 9.241, 4.11], [1.674, 8.415, 4.043], [4.187, 6.551, 4.294], [9.571, 9.32, 10.287], [5.684, 6.98, 6.856], [2.004, 4.742, 4.858], [9.386, 4.148, 9.441], [3.674, 10.45, 9.962], [0.39, 7.165, 9.571], [3.842, 3.179, 9.636], [3.865, 9.099, 6.558], [9.319, 1.237, 1.027], [5.912, 5.291, 9.514], [1.0, 1.467, 10.056], [0.105, 3.687, 6.599], [6.087, 8.633, 9.367], [6.016, 0.319, 0.928], [9.209, 1.751, 8.113], [7.602, 6.252, 3.727], [4.452, 7.927, 1.356], [4.586, 4.16, 7.174], [6.965, 3.33, 0.83], [8.086, 6.584, 10.582], [1.702, 7.208, 6.457], [1.23, 1.556, 4.462]]}}, "structure_relaxed_by_dft": {"cubic_cell_side_angstrom": 10.577, "positions_angstrom": {"Al": [[3.516, 10.501, 2.641], [4.37, 1.064, 5.447], [10.008, 6.727, 2.306], [3.548, 7.119, 9.349], [7.381, 1.51, 5.593], [1.943, 1.663, 7.415], [5.796, 0.969, 8.052], [1.866, 5.061, 8.17], [5.437, 3.798, 4.474], [4.572, 4.773, 1.865]], "Mg": [[0.311, 9.884, 6.695], [7.722, 4.658, 6.492], [7.486, 8.528, 1.799]], "O": [[7.665, 8.206, 3.917], [10.153, 8.829, 8.323], [5.072, 4.067, 0.325], [10.475, 0.064, 4.514], [6.674, 4.976, 4.808], [5.752, 2.241, 5.303], [7.772, 8.548, 10.42], [1.942, 6.939, 8.463], [1.082, 5.418, 6.602], [4.948, 0.087, 6.769], [7.142, 8.223, 7.603], [2.193, 3.002, 0.216], [7.678, 0.053, 4.701], [0.043, 7.663, 0.784], [2.816, 4.41, 2.241], [6.176, 5.26, 7.547], [4.074, 0.746, 1.133], [9.601, 5.411, 3.761], [2.72, 8.938, 2.49], [9.178, 6.553, 8.816], [8.813, 10.01, 2.299], [1.941, 9.019, 5.955], [5.069, 3.379, 2.836], [8.284, 6.716, 1.893], [2.735, 1.51, 5.851], [0.231, 5.175, 1.695], [7.412, 1.497, 0.797], [3.129, 8.611, 10.418], [9.407, 8.83, 5.959], [5.697, 9.237, 2.004], [5.021, 7.921, 5.286], [9.81, 2.25, 9.893], [1.784, 3.329, 7.79], [3.991, 4.482, 5.282], [7.433, 1.235, 7.343], [2.476, 0.884, 8.889], [7.884, 3.831, 2.516], [0.729, 4.921, 9.651], [0.253, 1.162, 7.162], [3.599, 5.076, 8.664], [4.955, 2.516, 8.22], [0.572, 3.381, 4.672], [2.715, 6.14, 0.346], [8.482, 2.787, 4.996], [9.059, 3.689, 7.527], [5.613, 10.497, 9.463], [10.349, 8.089, 3.47], [2.289, 6.605, 4.476], [2.308, 1.163, 2.96], [5.233, 6.983, 10.213], [4.527, 0.019, 4.071], [8.706, 6.335, 6.218], [0.252, 10.488, 0.396], [10.121, 2.406, 2.447], [7.689, 4.707, 10.231], [4.407, 7.94, 7.994], [4.956, 6.328, 2.518]], "W": [[9.115, 9.539, 4.019], [8.821, 7.689, 7.347], [1.675, 4.757, 0.737], [9.317, 3.588, 3.53]], "Zn": [[3.39, 2.431, 2.067], [1.489, 9.032, 0.944], [5.924, 9.215, 4.1], [1.682, 8.395, 4.017], [4.19, 6.508, 4.288], [9.514, 9.303, 10.244], [5.66, 6.948, 6.819], [1.993, 4.727, 4.818], [9.347, 4.149, 9.402], [3.661, 10.394, 9.91], [0.387, 7.167, 9.522], [3.805, 3.125, 9.603], [3.843, 9.066, 6.536], [9.292, 1.223, 1.05], [5.878, 5.246, 9.476], [1.004, 1.469, 10.034], [0.1, 3.669, 6.563], [6.057, 8.588, 9.318], [5.999, 0.311, 0.914], [9.171, 1.744, 8.105], [7.553, 6.22, 3.698], [4.405, 7.876, 1.36], [4.554, 4.151, 7.148], [6.938, 3.31, 0.832], [8.047, 6.567, 10.533], [1.71, 7.18, 6.415], [1.222, 1.544, 4.43]]}}, "run_times": ["melt and quench on the learned potential PET-MAD-S 1.6, 6 runs (98 to 101 atoms): 1,616 to 3,474 s each on 16 vCPUs (AMD EPYC, Intel Xeon).", "r²SCAN+rVV10 relaxation in VASP, 6 runs (98 to 101 atoms): 653 to 10,644 s each on 16 vCPUs (AMD EPYC, Intel Xeon).", "r²SCAN response to a field in VASP, 4 runs (98 to 99 atoms): 1,248 to 2,710 s each on 16 vCPUs (AMD EPYC, Intel Xeon).", "r²SCAN+rVV10 force constants in VASP, 4 runs (98 to 99 atoms): 648 to 1,074 s each on 16 vCPUs (AMD EPYC, Intel Xeon).", "r²SCAN+rVV10 elastic constants in VASP, 6 runs (98 to 101 atoms): 1,417 to 3,220 s each on 16 vCPUs (AMD EPYC, Intel Xeon).", "HSE06 levels in VASP, 4 runs (98 to 99 atoms): 215 to 316 s each on 16 vCPUs (AMD EPYC).", "r²SCAN optical spectrum in VASP, 4 runs (98 to 99 atoms): 983 to 1,528 s each on 16 vCPUs (AMD EPYC, Intel Xeon)."]}